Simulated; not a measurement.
{"formula": "Sr2Mn2CuAs2O2", "space_group": "I-4m2", "property": "electric field gradients and quadrupole couplings", "method": {"name": "r²SCAN", "program": "dft", "known_error": "In our tests on 74 crystals, none a known magnet or with a U, 83 quadrupole couplings lay typically 10% from the measured ones, but small ones can be far off, and in four salts with nearly degenerate d orbitals Fe's Mössbauer splittings were mostly 1.6 to 3 times too large."}, "notes": ["The gradients are for atoms at rest. Vzz is the tensor's principal value of largest size. A coupling is the size of eQVzz/h, for the isotope's tabulated quadrupole moment Q (Stone, IAEA, INDC(NDS)-0833, 2021). A site's number counts its element's sites in the structure's order.", "The gradients are those of the magnetic state, whose order, uneven filling of the orbitals or slight distortion can give a site a gradient or an asymmetry that the structure's symmetry forbids. Where it makes a site's atoms differ, the largest is given. An NQR line leaves out the hyperfine field of that order, which would split it.", "The remaining notes are on the crystal's structure and ground state.", "r²SCAN can give a metal moments that are too large, or that the real one lacks, and can choose the wrong order."], "structure": {"cell": {"a": 4.059, "c": 18.593}, "sites": [["Sr", "4e", 0, 0, 0.4099], ["Mn", "2a", 0, 0, 0], ["Mn", "2c", 0, 0.5, 0.25], ["Cu", "2d", 0, 0.5, 0.75], ["As", "4e", 0, 0, 0.1706], ["O", "4f", 0, 0.5, 0.5004]], "relaxed_in": "r²SCAN", "starting_structure": "a calculated one from the Materials Project"}, "values": {"sites": {"Sr": {"Vzz_1e21_V_per_m2": -0.21, "asymmetry": 0.55, "isotope": "87Sr", "quadrupole_coupling_size_MHz": 1.58, "highest_NQR_line_MHz": 0.256}, "Mn1": {"Vzz_1e21_V_per_m2": 8.15, "asymmetry": 0.0, "isotope": "55Mn", "quadrupole_coupling_size_MHz": 65.0, "highest_NQR_line_MHz": 19.5}, "Mn2": {"Vzz_1e21_V_per_m2": 1.06, "asymmetry": 0.0, "isotope": "55Mn", "quadrupole_coupling_size_MHz": 8.43, "highest_NQR_line_MHz": 2.53}, "Cu": {"Vzz_1e21_V_per_m2": 1.04, "asymmetry": 0.0, "Vzz_axis": "along c", "isotope": "63Cu", "quadrupole_coupling_size_MHz": 5.51, "highest_NQR_line_MHz": 2.75}, "As": {"Vzz_1e21_V_per_m2": 4.05, "asymmetry": 0.49, "isotope": "75As", "quadrupole_coupling_size_MHz": 30.5, "highest_NQR_line_MHz": 15.8}, "O": {"Vzz_1e21_V_per_m2": 6.09, "asymmetry": 0.52, "isotope": "17O", "quadrupole_coupling_size_MHz": 3.77, "highest_NQR_line_MHz": 1.08}}}, "ground_state": {"method": "r²SCAN", "program": "dft", "energy_above_hull_meV_per_atom": 0, "magnetic_order": "ferrimagnetic"}, "notes_on_the_results": {"notes": ["By Löwdin's projections, Cu's d orbitals hold 9.75 electrons, and dxy + dx²−y² − (dxz + dyz)/2 − dz² is +0.01, with z along the axis of Vzz. These counts move charge from anions to cations, so they compare only between sites with like neighbours, and to about 0.03 electron. A positive imbalance makes Vzz more positive, but uneven p orbitals, which aren't counted, often outweigh it.", "At Sr, Mn1, Mn2, As and O, a coarser mesh of k-points may change the gradient by up to a quarter, or by 0.04 × 10²¹ V/m² where it is small."]}, "run_times": {"this_property": ["r²SCAN single point with electric field gradients, 2 runs (9 atoms, spin-polarised): 75 s (1,600 k-points) and 2.2 min (2,700 k-points) on 16 vCPUs (AMD EPYC).", "r²SCAN single point (9 atoms, 576 k-points, spin-polarised): 1.9 min on 4 vCPUs (AMD EPYC).", "Together these used 62 vCPU-minutes."]}}